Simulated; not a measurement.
{"formula": "Rb3Dy3TeS8", "space_group": "R-3m", "property": "orbital make-up of the electronic states", "method": {"name": "r²SCAN+rVV10, with Löwdin's projections of the states", "program": "our DFT code", "known_error": "In our tests on 61 crystals, our DFT code and VASP agreed within 0.05 eV on a centre and 1 point on a share nine times in ten, but another choice of orbitals often changes a share by 10 to 60% of itself, and typically moves a centre by 0.1 eV, or by 0.3 for an early metal's d and 0.7 for a metal's p."}, "notes": ["Our DFT code projects the states on free atoms' orbitals, made orthogonal by Löwdin's method, and our own script averages over energy, so counts and shares are approximate.", "A shell's centre is the mean energy of the middle 80% of its filled states, over all its element's atoms, and its marks are the means around their 10% and 90% points. Its count includes its share of the bonds, so a formally empty shell has one too.", "Energies are from the valence-band top, and states are counted down to −17 eV. A shell may have gaps between its marks, so its centre is a mean and needn't be a level. Weight in a distant band can pull a mark far out, and the centre too.", "The shares of the highest filled and the lowest empty state are means over any states that are degenerate with them. Those within 0.3 eV can differ, since a flatter band nearby can outweigh that state.", "The rest of the states lies in shells that aren't named, such as most elements' outer s, or in no orbital, as between the atoms. Most metals' empty p shells aren't projected on, so their neighbours' counts and shares take in part of that weight.", "The d shell of Dy is wide enough to take in part of the neighbours' states, so its weight in the filled states can be too high.", "These states are calculated without spin–orbit coupling, which would split Rb 4p and Te 5p.", "The remaining notes are on the crystal's structure and ground state.", "Dy is calculated as trivalent, with its 4f electrons held in the core, so their moment and levels are left out. Its PAW file is pslibrary's, regenerated with an added f projector that was set by agreement with VASP.", "The gap in r²SCAN+rVV10 is usually too narrow, but the 4f levels that are left out, above all Pr's and Tb's, can really lie inside a wide gap, and make the real one narrower still.", "The ground state's values with spin–orbit coupling are our DFT code's without it, plus the changes that VASP finds in r²SCAN, since our DFT code can't add it with our PAW files that hold 4f electrons in the core."], "structure": {"cell": {"a": 7.967, "c": 23.177}, "sites": [["Rb", "9d", 0.5, 0, 0.5], ["Dy", "9e", 0.5, 0, 0], ["Te", "3a", 0, 0, 0], ["S", "6c", 0, 0, 0.2694], ["S", "18h", 0.163, 0.837, 0.0632]], "relaxed_in": "r²SCAN+rVV10", "starting_structure": "a calculated one from the Alexandria database"}, "values": {"filled_shells": {"Rb 4p": {"electrons_per_atom": 6.0, "centre_eV": -10.41, "lower_mark_eV": -10.9, "upper_mark_eV": -10.2}, "Dy 5d": {"electrons_per_atom": 1.8, "centre_eV": null, "lower_mark_eV": null, "upper_mark_eV": -1.2}, "Te 5s": {"electrons_per_atom": 2.0, "centre_eV": -10.84, "lower_mark_eV": -13.9, "upper_mark_eV": -1.6}, "Te 5p": {"electrons_per_atom": 2.9, "centre_eV": null, "lower_mark_eV": null, "upper_mark_eV": -3.7}, "S 3p": {"electrons_per_atom": 4.8, "centre_eV": -1.79, "lower_mark_eV": -3.6, "upper_mark_eV": -0.8}}, "shares_within_0.3_eV_of_the_valence_band_top_percent": {"S 3p": 73, "Te 5s": 14, "Dy 5d": 10, "Te 5p": 1, "the rest": 2}, "shares_within_0.3_eV_of_the_conduction_band_bottom_percent": {"Te 5p": 44, "S 3p": 28, "Dy 5d": 13, "the rest": 15}, "shares_of_the_highest_filled_state_percent": {"S 3p": 75, "Te 5s": 15, "Dy 5d": 9, "the rest": 1}, "shares_of_the_lowest_empty_state_percent": {"Te 5p": 44, "S 3p": 37, "the rest": 20}}, "ground_state": {"method": "r²SCAN+rVV10", "program": "our DFT code", "energy_above_hull_meV_per_atom": 14, "magnetic_order_without_4f_moments": "none"}, "notes_on_the_results": {"notes": ["Part of Dy 5d lies far down, among the s bands, which pull its lower mark down to −11.7 eV, and can pull its centre too, which comes out at −3.34 eV, so neither is given as a value.", "Part of Te 5p lies far down, among the s bands, which pull its lower mark down to −11.7 eV, and can pull its centre too, which comes out at −4.98 eV, so neither is given as a value.", "The highest energy at which Rb 4p holds most of the states is −10.03 eV, and the next band begins 0.15 eV above that."]}, "run_times": {"this_property": ["Our DFT code, r²SCAN+rVV10 single point with density of states (15 atoms, 4×4×4 k-mesh, 9×9×9 k-mesh for the density of states): 41 s on 16 vCPUs (Intel Xeon)."]}}